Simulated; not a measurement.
{"series": "β-Hydride elimination from NiPr2 in MMe3(NiPr2), in the gas", "what_changes": "the central atom, M", "about": "These values are gathered from the members' own records, and the series may have further members that aren't given here. A pair of members is compared in the methods that have both. The methods disagree on it if two put it in opposite orders, each by more than any stated margin, and it's otherwise too close to tell if one is within that margin. Signs are counted likewise. A percentage is null where the mean size is within the margin. Agreement between methods doesn't show that they're right.", "quantities": [{"quantity": "the reaction's enthalpy at 298 K, in kJ/mol", "methods_and_checks": ["Single points, in Gaussian bases, on PBE0-D3(BJ) structures, with shared vibrational and spin–orbit terms. CCSD(T) is in a triple-zeta basis, with MP2's correction to quadruple zeta. A member may never have been made. The check that follows covers only the members that are marked as within it. On 16 measured enthalpies of reductive elimination (of H2, CH4, SiH4 or a halogen, mostly from groups 13 and 14), ωB97M-V is off by a mean of 11 kJ/mol (3.7%), and passes the marks that were set beforehand."], "members": [{"member": "SiMe3(NiPr2)", "ωB97M-V": 115.9, "PBE0-D3(BJ)": 116.2, "r²SCAN-D4": 106.2, "ωB97M(2)": 112.2, "CCSD(T)": 112.7}, {"member": "GeMe3(NiPr2)", "ωB97M-V": 70.7, "PBE0-D3(BJ)": 71.9, "r²SCAN-D4": 61.5, "ωB97M(2)": 70.4, "CCSD(T)": 71.4}, {"member": "SnMe3(NiPr2)", "ωB97M-V": 64.4, "PBE0-D3(BJ)": 66.0, "r²SCAN-D4": 57.7, "ωB97M(2)": 65.4, "CCSD(T)": 66.8}], "agreement": {"margin": 4.0, "all methods": {"on_each_member's_sign": {"agree": 3, "disagree": 0}, "on_each_pair's_order": {"agree": 2, "disagree": 0, "too_close_to_tell": 1}}, "PBE0-D3(BJ) against ωB97M-V": {"on_each_member's_sign": {"agree": 3, "disagree": 0}, "on_each_pair's_order": {"agree": 3, "disagree": 0}, "mean_difference": 1.03, "mean_absolute_difference_as_percent_of_the_mean_size": 1.2, "mean_absolute_difference_in_changes_between_members_as_percent_of_their_mean_size": 2.5}, "r²SCAN-D4 against ωB97M-V": {"on_each_member's_sign": {"agree": 3, "disagree": 0}, "on_each_pair's_order": {"agree": 2, "disagree": 0, "too_close_to_tell": 1}, "mean_difference": -8.53, "mean_absolute_difference_as_percent_of_the_mean_size": 10.2, "mean_absolute_difference_in_changes_between_members_as_percent_of_their_mean_size": 5.8}, "ωB97M(2) against ωB97M-V": {"on_each_member's_sign": {"agree": 3, "disagree": 0}, "on_each_pair's_order": {"agree": 3, "disagree": 0}, "mean_difference": -1.0, "mean_absolute_difference_as_percent_of_the_mean_size": 2.0, "mean_absolute_difference_in_changes_between_members_as_percent_of_their_mean_size": 9.1}, "CCSD(T) against ωB97M-V": {"on_each_member's_sign": {"agree": 3, "disagree": 0}, "on_each_pair's_order": {"agree": 3, "disagree": 0}, "mean_difference": -0.0333, "mean_absolute_difference_as_percent_of_the_mean_size": 2.5, "mean_absolute_difference_in_changes_between_members_as_percent_of_their_mean_size": 10.9}}}, {"quantity": "the saddle point's enthalpy over the separate reactants at 298 K, in kJ/mol", "methods_and_checks": ["Single points, in Gaussian bases, on PBE0-D3(BJ) structures, with shared vibrational and spin–orbit terms. CCSD(T) is in a triple-zeta basis, with MP2's correction to quadruple zeta. A member may never have been made. The check that follows covers only the members that are marked as within it. A check on 9 measured activation energies (of β-hydride elimination from alkyls of B, Al and Ga, and of the decay of SiH4, Si2H6 and GeH4) missed its marks, as only 5 gave a saddle in PBE0. With ωB97M-V added for such saddles, 9 of the same cases give one, and ωB97M-V is off by a mean of 10 kJ/mol (6.3%), and most on Si2H6, whose saddle lies under its products. Its changes between like molecules are 83% off, and too few are clear for a verdict."], "members": [{"member": "SiMe3(NiPr2)", "ωB97M-V": 322.0, "PBE0-D3(BJ)": 313.8, "r²SCAN-D4": 303.2, "ωB97M(2)": 324.0, "CCSD(T)": 323.5}, {"member": "GeMe3(NiPr2)", "ωB97M-V": 294.5, "PBE0-D3(BJ)": 283.9, "r²SCAN-D4": 271.2, "ωB97M(2)": 296.8, "CCSD(T)": 297.6}, {"member": "SnMe3(NiPr2)", "ωB97M-V": 234.6, "PBE0-D3(BJ)": 226.0, "r²SCAN-D4": 209.8, "ωB97M(2)": 236.5, "CCSD(T)": 235.7}], "agreement": {"margin": 4.0, "all methods": {"on_each_member's_sign": {"agree": 3, "disagree": 0}, "on_each_pair's_order": {"agree": 3, "disagree": 0}}, "PBE0-D3(BJ) against ωB97M-V": {"on_each_member's_sign": {"agree": 3, "disagree": 0}, "on_each_pair's_order": {"agree": 3, "disagree": 0}, "mean_difference": -9.13, "mean_absolute_difference_as_percent_of_the_mean_size": 3.2, "mean_absolute_difference_in_changes_between_members_as_percent_of_their_mean_size": 2.7}, "r²SCAN-D4 against ωB97M-V": {"on_each_member's_sign": {"agree": 3, "disagree": 0}, "on_each_pair's_order": {"agree": 3, "disagree": 0}, "mean_difference": -22.3, "mean_absolute_difference_as_percent_of_the_mean_size": 7.9, "mean_absolute_difference_in_changes_between_members_as_percent_of_their_mean_size": 6.9}, "ωB97M(2) against ωB97M-V": {"on_each_member's_sign": {"agree": 3, "disagree": 0}, "on_each_pair's_order": {"agree": 3, "disagree": 0}, "mean_difference": 2.07, "mean_absolute_difference_as_percent_of_the_mean_size": 0.7, "mean_absolute_difference_in_changes_between_members_as_percent_of_their_mean_size": 0.5}, "CCSD(T) against ωB97M-V": {"on_each_member's_sign": {"agree": 3, "disagree": 0}, "on_each_pair's_order": {"agree": 3, "disagree": 0}, "mean_difference": 1.9, "mean_absolute_difference_as_percent_of_the_mean_size": 0.7, "mean_absolute_difference_in_changes_between_members_as_percent_of_their_mean_size": 2.3}}}]}